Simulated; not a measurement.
{"title": "The resistivity that dilute Sb adds to Mo", "method": "Plane-wave PAW DFT in our DFT code, at 570 eV with a Fermi–Dirac smearing of 0.1 eV. In a small cell of 64 sites, r²SCAN relaxed each defect from one or more shaken starts with no symmetry, and the lowest end was searched for lower electronic and magnetic states in each functional but LAK, which is run without spin, and only where r²SCAN finds no moment. A moment that gains under 0.01 eV is dropped. That form, and up to two within 0.2 eV of it, were then relaxed with their symmetry held in a large cell of 216 sites at the crystal's own lattice, which chose between them. The resistivity is that of a lone defect in the infinite metal, to all orders in the large cell's self-consistent potential (on 4×4×4 k-points), and is averaged over its equivalent sites and orientations. One at.% is one defect for each 100 of the crystal's atoms. PBEsol, RPBE and LAK take the same structure, scaled to their own volume of the crystal. It's the cold, dilute limit, with no phonons, clusters or Kondo effect, and with no spin–orbit coupling unless that is named.", "our tests": "In our r²SCAN tests on about ten symmetric defects in six good metals, a denser mesh or a smearing of 0.04 eV changed the resistivity by at most 2%, and a cell of half the size by at most 4% (or 5% for one very weak scatterer). On 28 impurities' places, about twice as many fresh starts of the same kinds found nothing lower by more than about 0.01 eV, but other kinds of start often did. The functionals' spread is no bound on the error. Where H, B, C, N, O, F, P, S, Cl or Ar stands for a host atom, it was also searched from farther off that site. That found a lower form or pair at about one site in five, as their records say. Other guests had that search only in a few roomy hosts. About 600 of the searched sites also had a wider search in VASP, which led to a still lower form or pair at about 4% of them, so some of the rest probably have one too.", "lab check": "This method passed its lab check on elemental metals. The main method differed from the measured residual resistivities of 67 solutes and vacancies, in 12 elemental metals, by 30% on average, where our limit for passing is 35%. The 6 vacancies were off by a factor of 1.6 on average (5 too high), and the 12 solutes in cobalt by a factor of 1.6 on average (11 too low). The worst was a magnetic solute, too low by a factor of 4.9 in r²SCAN, but within a quarter in three other functionals. The main method differed from 6 less certain values, among them Ru's only two, by a factor of 2.3 on average. We found no measurement for Rh, Ir or a compound.", "host": {"formula": "Mo", "structure": "bcc", "space group": "Im-3m (229)", "a, b and c in r²SCAN, Å": [3.151, 3.151, 3.151]}, "defects": [{"defect": "Sb on the Mo site", "the added resistivity in the dilute limit, in µΩ·cm per at.%, as a mean over directions": {"r²SCAN": 6.75, "PBEsol": 6.21, "RPBE": 6.57, "LAK": 7.65}, "the methods' range, as % of their mean": 21, "that resistivity from the small cell, in r²SCAN": {"relaxed": 6.55, "with the host's atoms left on their sites": 6.41}, "the relaxed defect, in r²SCAN": {"nearest atoms' distances from it, Å (and those of their sites in the perfect crystal)": ["8 Mo at 2.80 (2.73)", "6 Mo at 3.15 (3.15)"], "largest move of a host atom, Å": 0.07, "swelling of the crystal at a fixed number of sites, Å³, from the stress": 3.9, "Bader charge, e": -0.5}, "search": {"starts": 1}}], "series": ["The resistivity of Sb in place of an atom in conductors for wiring", "The resistivity of foreign atoms on the Mo site of Mo"], "structures, in r²SCAN": {"crystal": {"primitive vectors, Å": [[-1.5755, 1.5755, 1.5755], [1.5755, -1.5755, 1.5755], [1.5755, 1.5755, -1.5755]], "atoms, Å": ["Mo 0 0 0"], "supercell, in primitive vectors": [[6, 0, 0], [0, 6, 0], [0, 0, 6]]}, "Sb on the Mo site": {"place in the crystal, Å": [0.0, 0.0, 0.0], "nearest atoms, from there": ["Sb 0 0 0", "Mo 1.614 1.614 -1.614", "Mo -1.614 -1.614 1.614", "Mo 1.614 -1.614 1.614", "Mo -1.614 1.614 -1.614", "Mo -1.614 1.614 1.614", "Mo 1.614 1.614 1.614", "Mo 1.614 -1.614 -1.614", "Mo -1.614 -1.614 -1.614", "Mo 3.147 0 0", "Mo -3.147 0 0", "Mo 0 3.147 0", "Mo 0 0 3.147", "Mo 0 -3.147 0", "Mo 0 0 -3.147", "Mo 0 -3.163 3.163", "Mo 0 3.163 -3.163", "Mo -3.163 0 3.163", "Mo 3.163 3.163 0", "Mo 3.163 0 3.163", "Mo -3.163 3.163 0", "Mo 0 3.163 3.163", "Mo 0 -3.163 -3.163", "Mo 3.163 0 -3.163", "Mo 3.163 -3.163 0", "Mo -3.163 0 -3.163", "Mo -3.163 -3.163 0"]}}, "run_times": ["r²SCAN relaxation of the perfect crystal in our DFT code (1 atoms): 5 s on 8 vCPUs (AMD EPYC).", "r²SCAN relaxations from several starts, without symmetry, in our DFT code (64 atoms): 493 s on 16 vCPUs (AMD EPYC).", "r²SCAN search for lower electronic states in our DFT code (64 atoms): 862 s on 16 vCPUs (Intel Xeon).", "PBEsol stresses of the perfect crystal, for its volume, in our DFT code (1 atoms): 10 s on 8 vCPUs (AMD EPYC).", "PBEsol search for lower electronic states in our DFT code (64 atoms): 151 s on 16 vCPUs (AMD EPYC).", "RPBE stresses of the perfect crystal, for its volume, in our DFT code (1 atoms): 6 s on 8 vCPUs (AMD EPYC).", "RPBE search for lower electronic states in our DFT code (64 atoms): 172 s on 16 vCPUs (AMD EPYC).", "r²SCAN relaxation in our DFT code (216 atoms): 151 s on 16 vCPUs (AMD EPYC).", "r²SCAN residual resistivity in our DFT code, 3 runs (64 to 216 atoms): 40 to 531 s each on 16 vCPUs (AMD EPYC).", "PBEsol residual resistivity in our DFT code (216 atoms): 1,117 s on 16 vCPUs (Intel Xeon).", "RPBE residual resistivity in our DFT code (216 atoms): 1,119 s on 16 vCPUs (Intel Xeon).", "LAK stresses of the perfect crystal, for its volume, in our DFT code (1 atoms): 7 s on 8 vCPUs (AMD EPYC).", "LAK residual resistivity in our DFT code, in which at least one calculation stopped for want of memory: 391 s on 16 vCPUs (AMD EPYC).", "LAK residual resistivity in our DFT code (216 atoms): 33 s on one H100.", "r²SCAN single point on the perfect supercell in our DFT code, 2 runs (64 to 216 atoms): 11 to 58 s each on 16 vCPUs (AMD EPYC).", "PBEsol single point on the perfect supercell in our DFT code (216 atoms): 51 s on 16 vCPUs (AMD EPYC).", "RPBE single point on the perfect supercell in our DFT code (216 atoms): 58 s on 16 vCPUs (AMD EPYC).", "r²SCAN stresses of the perfect crystal, for its volume, in our DFT code (1 atoms): 6 s on 8 vCPUs (AMD EPYC)."]}